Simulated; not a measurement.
{"conductor": "Mo (bcc)", "boundary": "Σ27 (552)[1-10] symmetric tilt boundary", "disorientation_deg": 31.6, "series": ["The resistance of grain boundaries in Mo (bcc): symmetric tilt about [1-10]", "The resistance of the Σ27 (552)[1-10] symmetric tilt boundary in cubic conductors"], "method": "Landauer transmission at zero bias between two semi-infinite perfect crystals, from plane-wave PAW DFT in our DFT code, in r²SCAN, PBEsol and LAK (the meta-GGA of Lebeda, Aschebrock and Kümmel), all on one structure. The junction's potential comes from a slab of 114 atoms, with about 15 Å or more of each crystal, k-points that span 38 Å or more, a Gaussian smearing of 0.1 eV and no search for lower electronic states. The program then solved that slab again with Fermi–Dirac occupations at 300 K, on k-points that it chose for an error of 1% in the resistance (84 inequivalent ones in r²SCAN, where the table of runs counts the first run's). Each crystal's potential comes from a bulk run of its own. The plane waves fade out smoothly around 450 eV in r²SCAN, 300 eV in PBEsol and 570 eV in LAK. The conductance per area, G, is averaged over the electrons' energies at 300 K, with the atoms at rest, and is summed over 449 inequivalent k-points in r²SCAN, which the program refined. With G₁ and G₂ the perfect crystals' ballistic conductances, the specific resistance is 1/G − (1/G₁ + 1/G₂)/2, a formula that takes the arriving electrons' directions to be randomised. 1 fΩ m² is 10⁻¹⁵ Ω m².", "structure_found_by": "The clean boundary is flat, ordered and at 0 K. 1,679 trials on interatomic potentials, ranked by the learned potential PET-MAD, proposed its forms. r²SCAN relaxed the best in a periodic bicrystal, whose boundaries are about 13 Å apart, and this is the lowest that ended soundly, or the simplest that ties with it. It was then set between two perfect crystals at r²SCAN's lattice, which were held at the offset of that bicrystal's grains, and r²SCAN relaxed the 19 Å between them again, in a slab with about 7 Å or more of each.", "tests": "On 15 ordered grain boundaries in 11 conductors, 25 Å of each crystal in the slab changed the resistance by at most 0.5%. Relaxing a region about 10 Å thicker around each of those boundaries changed its resistance by at most 2%. As a second code, SIESTA with TBtrans repeated 200 of our smaller ordered boundaries in PBEsol, on the same structures and by the same formula. Of those, 95 had a guest, and 183 were drawn at random. It gave no result on 2 more. Our DFT code's whole resistance differed from SIESTA's by a median 1.3%, and by at most 20%.", "lab_check": "This method missed its lab check. As a share of what measured polycrystals show for each boundary crossed, which is itself uncertain by up to twofold, the median resistance of clean coincidence boundaries was about 90% in Al, 20% in Cu and 20% in Ni. Against less certain measurements it was about 50% in Au and 80% in Mo. Aluminium's coherent twin resisted 9 times as much as in its one measurement, in each of two programs. Earlier studies by this method missed too, as real boundaries in bulk metals resisted more than the calculated ones.", "results": {"r²SCAN": {"specific_resistance_fOhm_m2": 0.721, "conductance_per_fOhm_m2": 0.6406, "perfect_crystal's_ballistic_conductance_per_fOhm_m2": 1.19, "percent_of_channels_reflected": 46.2, "program's_estimate_of_the_k_sum's_error_in_the_conductance_percent": 0.7}, "PBEsol": {"specific_resistance_fOhm_m2": 0.686, "conductance_per_fOhm_m2": 0.6671, "perfect_crystal's_ballistic_conductance_per_fOhm_m2": 1.23, "percent_of_channels_reflected": 45.8, "program's_estimate_of_the_k_sum's_error_in_the_conductance_percent": 0.7}, "LAK": {"specific_resistance_fOhm_m2": 0.763, "conductance_per_fOhm_m2": 0.6105, "perfect_crystal's_ballistic_conductance_per_fOhm_m2": 1.14, "percent_of_channels_reflected": 46.6, "program's_estimate_of_the_k_sum's_error_in_the_conductance_percent": 0.7}}, "range_across_methods_as_percent_of_their_mean": 10.6, "resistivity_that_one_such_boundary_across_a_line_every_10_nm_would_add_uOhm_cm": {"r²SCAN": 7.21, "PBEsol": 6.86, "LAK": 7.63}, "copper_calculated_likewise": {"boundary": "Σ5 (210)[001] symmetric tilt boundary", "specific_resistance_fOhm_m2": {"r²SCAN": 0.142, "PBEsol": 0.14, "LAK": 0.146}, "this_boundary's_over_that": {"r²SCAN": 5.1, "PBEsol": 4.9, "LAK": 5.2}}, "the_boundary": {"about": "In r²SCAN, for the clean boundary in the periodic bicrystal. A bond joins atoms within 3.8 Å. An atom is disturbed if its neighbours lie, as a root mean square, over a tenth of the shortest bond from their places in either grain.", "lattice_constants_A": [3.151, 3.151, 3.151], "energy_J_m2": 2.22, "excess_volume_A3_per_A2": 0.26, "repeat's_area_A2": 36.5, "the_boundary's_plane_is": "a glide plane", "disturbed_atoms_per_nm2": 32.9, "net_bonds_missing_per_nm2": 11.0, "shortest_distances_A": {"bicrystal": {"Mo–Mo": 2.42}, "bulk": {"Mo–Mo": 2.73}}}, "its_electrons": {"method": "r²SCAN", "percent_reflected_at_0.15_eV_below_the_Fermi_level_at_it_and_0.15_eV_above": [46, 46, 48], "least_and_most_Bader_charge_e": {"between_the_crystals": {"Mo": [-0.21, 0.15]}, "in_the_lower_crystal": {"Mo": 0.01}}}, "structure": {"repeat_in_the_plane_A": [[4.4559, 0.0, 0.0], [0.0, 8.186, 0.0]], "lower_crystal": {"fills_the_heights_below_A": 3.561, "vectors_A": [[-4.4559, 0.0, 0.0], [0.0, -8.186, 0.0], [2.2279, -1.5159, 0.4288]], "atoms_A": [["Mo", 0.0, 6.897, 6.348]]}, "atoms_between_A": [["Mo", 0.0, 7.813, 3.774], ["Mo", 2.228, 6.296, 4.206], ["Mo", 0.0, 4.782, 4.63], ["Mo", 2.228, 3.267, 5.058], ["Mo", 0.0, 1.76, 5.488], ["Mo", 2.228, 0.246, 5.914], ["Mo", 0.0, 6.912, 6.347], ["Mo", 2.228, 5.39, 6.766], ["Mo", 0.0, 3.872, 7.203], ["Mo", 2.228, 2.363, 7.653], ["Mo", 0.0, 0.842, 8.054], ["Mo", 2.228, 7.508, 8.462], ["Mo", 0.0, 5.987, 8.904], ["Mo", 2.228, 4.474, 9.355], ["Mo", 0.0, 2.969, 9.829], ["Mo", 2.228, 1.488, 10.185], ["Mo", 0.0, 8.102, 10.612], ["Mo", 2.228, 6.598, 10.997], ["Mo", 0.0, 5.141, 11.402], ["Mo", 2.228, 3.572, 12.074], ["Mo", 0.0, 1.991, 12.433], ["Mo", 2.228, 0.445, 12.504], ["Mo", 0.0, 4.538, 13.745], ["Mo", 2.228, 6.084, 13.816], ["Mo", 0.0, 7.665, 14.175], ["Mo", 2.228, 1.048, 14.847], ["Mo", 0.0, 2.505, 15.251], ["Mo", 2.228, 4.009, 15.637], ["Mo", 0.0, 5.581, 16.064], ["Mo", 2.228, 7.061, 16.42], ["Mo", 0.0, 0.381, 16.894], ["Mo", 2.228, 1.894, 17.345], ["Mo", 0.0, 3.415, 17.787], ["Mo", 2.228, 4.935, 18.195], ["Mo", 0.0, 6.456, 18.596], ["Mo", 2.228, 7.965, 19.046], ["Mo", 0.0, 1.297, 19.483], ["Mo", 2.228, 2.819, 19.902], ["Mo", 0.0, 4.339, 20.335], ["Mo", 2.228, 5.853, 20.761], ["Mo", 0.0, 7.36, 21.191], ["Mo", 2.228, 0.689, 21.618], ["Mo", 0.0, 2.203, 22.043], ["Mo", 2.228, 3.72, 22.474]], "upper_crystal": {"fills_the_heights_above_A": 22.688, "vectors_A": [[4.4559, 0.0, 0.0], [0.0, 8.186, 0.0], [-2.2279, 1.5159, 0.4288]], "atoms_A": [["Mo", 0.0, 1.289, 19.472]]}}, "run_times": ["r²SCAN relaxation between two leads, in our DFT code (76 atoms): 13 s on one H100.", "r²SCAN transmission in our DFT code (114 atoms): 166 s on one H100.", "PBEsol transmission in our DFT code (114 atoms): 125 s on one H100.", "LAK transmission in our DFT code (114 atoms): 216 s on one H200."]}